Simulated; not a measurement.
{"material": "amorphous In₇₆Ga₂₄ oxide", "family": "amorphous oxide semiconductors", "design": {"base": "In", "second": "Ga", "second_percent": 24, "third": null, "third_percent": 0, "fourth": null, "fourth_percent": 0}, "nominal_atomic_percent": {"Ga": 9.6, "In": 30.4, "O": 60.0}, "method": "One cell of this glass, which learned potentials quenched from the melt and DFT then relaxed. One cell's values scatter about the glass's. Springs kept the hot anions from pairing. So fast a quench leaves more disorder than a real glass has, and the composition may really crystallise or unmix. VASP then calculated the cells in r²SCAN+rVV10 at one k-point, without spin. A cell counts as relaxed if no force is over 0.15 eV/Å. A learned potential proposes how the ions follow a strain or a field, and directions in which it slides are pinned. That can leave one cell's modulus a fifth too high. The moduli are Voigt's averages, an upper bound. Neighbours are counted within 1.32 times the cation's usual distance to its three nearest anions, and their means are over the cations. The mean bond length averages each kind of bond's median. The formation energy is from the elements' crystals and molecules, whose runs had their own cutoff and k-meshes, with no correction. The electrons' responses are plain r²SCAN's. ε∞ is from our DFT code, by perturbation theory on a 3×3×3 mesh, with the cells as VASP had relaxed them. The ions' part of κ is VASP's, with Born charges from a finite field at one k-point. The spectrum is VASP's, of independent electrons on a 3×3×3 mesh, with the empty bands raised by HSE06's shift. Tauc's line is fitted where α is 30,000 to 200,000 per cm, and no gap is given where it ends well below the cells' lowest transitions. The index is at 633 nm, from our DFT code's ε∞, with that spectrum's dispersion.", "check_against_measurements": {"summary": "Against measurements on dense films and bulk glasses of oxides and oxynitrides, this method's mean error, and its root-mean-square error in a change, were: density 1% low and 5% (45 cases); Young's modulus 18% low and 21% (29 cases); index 1% high and 3% (34 cases); dielectric constant κ 3% low and 37% (76 cases); Tauc gap 13% low and 23% (31 cases, and 1 with no value). Over amorphous materials of all sorts, they were 1% high and 2% for 50 bond lengths, and 1% high and 13% for 53 coordination numbers. No formation energy or thermal conductivity was compared. Those cases had ε∞ from VASP's finite field at one k-point, so the index and κ with our DFT code's ε∞ haven't been compared with measurements.", "properties": {"density": {"bar": "met", "least_change_taken_as_resolved": "12%"}, "Young's modulus": {"bar": "missed, with an error in a change of 21% (23% among films), against a bar of 11% and 64% for predicting no change", "least_change_taken_as_resolved": "26%"}, "refractive index": {"bar": "missed, with an error in a change of 4.1% among films, against a bar of 3.5% and 19% for predicting no change", "least_change_taken_as_resolved": "7%"}, "dielectric constant κ": {"bar": "missed, with an error in a change of 37% (45% among films), against a bar of 15% and 90% for predicting no change", "least_change_taken_as_resolved": "57%"}, "mean bond length": {"bar": "missed, with an error in a change of 2.7% among films, against a bar of 2% and 22% for predicting no change", "least_change_taken_as_resolved": "4%"}, "mean coordination number": {"bar": "missed, with an error in a change of 13% (15% among films), against a bar of 10% and 69% for predicting no change", "least_change_taken_as_resolved": "17%"}}}, "atoms_in_the_cell": {"Ga": 9, "In": 31, "O": 60}, "density_g_per_cm3": 6.657, "youngs_modulus_gpa": 111.325, "mean_coordination": 5.5, "mean_bond_length_angstrom": 2.117, "formation_energy_ev_per_atom": -1.836, "static_dielectric_constant": 14.879, "refractive_index": 2.159, "bulk_modulus_gpa": 101.293, "shear_modulus_gpa": 42.27, "electronic_dielectric_constant": 4.386, "hse06_gap_between_levels_at_gamma_ev": 2.215, "failures": [], "structure_from_the_learned_potential": {"cubic_cell_side_angstrom": 10.903, "positions_angstrom": {"Ga": [[9.927, 0.175, 8.742], [6.844, 7.674, 1.541], [9.874, 1.926, 4.619], [3.93, 10.374, 3.657], [0.371, 2.348, 6.916], [3.616, 8.18, 1.314], [3.323, 2.515, 1.889], [4.336, 9.822, 6.506], [6.571, 8.391, 4.413]], "In": [[5.22, 4.657, 5.494], [4.492, 10.583, 10.701], [2.323, 5.303, 2.808], [7.991, 3.562, 7.416], [10.844, 5.325, 5.464], [1.785, 5.759, 10.859], [9.575, 8.909, 6.54], [10.683, 8.591, 0.082], [3.265, 7.295, 5.17], [7.351, 1.46, 10.652], [8.166, 5.388, 0.088], [6.507, 1.925, 3.385], [4.914, 1.912, 7.59], [10.711, 3.3, 2.071], [2.177, 9.097, 8.937], [5.225, 6.864, 9.737], [7.264, 6.633, 6.954], [2.557, 2.166, 4.839], [7.553, 9.115, 9.156], [1.059, 0.271, 1.734], [4.495, 3.731, 10.192], [10.254, 3.152, 9.977], [1.43, 10.086, 5.8], [5.484, 4.993, 2.16], [2.402, 4.926, 7.736], [10.357, 6.243, 8.752], [2.118, 1.487, 9.758], [8.254, 5.357, 4.029], [0.451, 7.962, 3.437], [7.206, 0.241, 6.078], [8.793, 10.567, 2.678]], "O": [[9.526, 2.402, 6.462], [9.812, 6.721, 4.149], [4.182, 2.873, 5.813], [7.377, 8.885, 2.794], [0.69, 1.24, 5.413], [10.431, 1.241, 2.836], [5.926, 2.411, 9.458], [1.354, 3.721, 6.238], [5.079, 7.116, 1.659], [7.563, 1.06, 1.743], [3.312, 10.892, 8.911], [2.022, 3.24, 3.124], [3.253, 0.182, 5.553], [3.802, 5.866, 6.524], [10.523, 9.412, 2.052], [7.488, 5.957, 2.09], [6.736, 2.192, 6.552], [8.892, 1.706, 9.32], [8.898, 4.623, 9.031], [4.815, 8.8, 4.915], [3.322, 4.359, 1.006], [3.653, 1.627, 0.273], [2.755, 0.868, 2.927], [1.107, 7.506, 9.71], [2.353, 9.023, 4.013], [9.032, 3.553, 0.753], [0.739, 6.279, 7.144], [3.885, 8.48, 10.342], [2.089, 7.259, 1.632], [6.275, 4.844, 7.362], [0.361, 9.881, 7.745], [9.957, 3.736, 4.013], [9.363, 9.915, 10.109], [7.122, 7.587, 10.649], [1.373, 10.189, 10.827], [0.782, 2.103, 0.465], [0.84, 4.542, 9.371], [3.511, 5.636, 9.499], [8.881, 7.603, 7.97], [3.25, 2.962, 8.58], [5.6, 0.264, 4.18], [5.558, 10.776, 7.359], [6.013, 5.071, 10.834], [1.522, 6.37, 4.409], [6.638, 6.605, 4.909], [0.614, 5.123, 1.589], [6.681, 3.961, 3.993], [0.412, 1.605, 8.57], [6.479, 10.483, 10.331], [8.557, 10.461, 7.626], [6.069, 7.906, 8.136], [8.335, 0.891, 4.379], [9.777, 6.707, 10.754], [4.197, 9.824, 1.831], [7.64, 9.102, 5.666], [2.893, 8.74, 6.925], [5.113, 2.888, 2.172], [4.174, 5.55, 3.766], [10.623, 9.377, 4.886], [8.792, 5.204, 6.186]]}}, "structure_relaxed_by_dft": {"cubic_cell_side_angstrom": 10.869, "positions_angstrom": {"Ga": [[9.9, 0.176, 8.701], [6.825, 7.658, 1.505], [9.847, 1.917, 4.616], [3.933, 10.33, 3.669], [0.367, 2.35, 6.905], [3.604, 8.151, 1.318], [3.302, 2.512, 1.884], [4.352, 9.75, 6.537], [6.545, 8.353, 4.37]], "In": [[5.214, 4.636, 5.498], [4.497, 10.543, 10.672], [2.297, 5.286, 2.802], [7.938, 3.533, 7.429], [10.805, 5.317, 5.452], [1.772, 5.745, 10.82], [9.56, 8.855, 6.502], [10.64, 8.569, 0.074], [3.266, 7.254, 5.151], [7.344, 1.498, 10.636], [8.127, 5.355, 0.082], [6.494, 1.922, 3.393], [4.889, 1.876, 7.56], [10.67, 3.278, 2.066], [2.179, 9.055, 8.908], [5.201, 6.825, 9.626], [7.24, 6.629, 6.91], [2.547, 2.158, 4.827], [7.504, 9.118, 9.095], [1.074, 0.257, 1.745], [4.482, 3.707, 10.157], [10.231, 3.134, 9.944], [1.441, 10.053, 5.788], [5.465, 4.985, 2.171], [2.391, 4.902, 7.711], [10.309, 6.233, 8.724], [2.121, 1.448, 9.731], [8.235, 5.337, 4.005], [0.454, 7.946, 3.414], [7.187, 0.23, 6.049], [8.776, 10.532, 2.67]], "O": [[9.484, 2.402, 6.455], [9.774, 6.721, 4.134], [4.162, 2.868, 5.799], [7.367, 8.871, 2.76], [0.693, 1.229, 5.409], [10.413, 1.231, 2.835], [5.939, 2.43, 9.397], [1.344, 3.725, 6.21], [5.066, 7.113, 1.752], [7.553, 1.07, 1.752], [3.335, 10.844, 8.858], [1.983, 3.232, 3.119], [3.272, 0.184, 5.588], [3.796, 5.845, 6.525], [10.498, 9.383, 2.031], [7.48, 5.944, 2.07], [6.694, 2.194, 6.494], [8.853, 1.719, 9.255], [8.87, 4.612, 9.014], [4.794, 8.765, 4.898], [3.308, 4.359, 1.011], [3.665, 1.629, 0.264], [2.76, 0.872, 2.939], [1.098, 7.477, 9.685], [2.345, 9.018, 3.984], [8.979, 3.504, 0.749], [0.729, 6.292, 7.116], [3.885, 8.432, 10.308], [2.051, 7.253, 1.636], [6.246, 4.853, 7.389], [0.373, 9.84, 7.725], [9.914, 3.734, 4.001], [9.326, 9.903, 10.084], [7.054, 7.578, 10.568], [1.396, 10.172, 10.781], [0.797, 2.092, 0.471], [0.832, 4.528, 9.325], [3.489, 5.609, 9.465], [8.836, 7.594, 7.959], [3.229, 2.933, 8.548], [5.61, 0.248, 4.181], [5.587, 10.722, 7.373], [5.98, 5.06, 10.807], [1.514, 6.358, 4.401], [6.595, 6.558, 4.87], [0.588, 5.106, 1.569], [6.663, 3.95, 3.977], [0.422, 1.59, 8.553], [6.48, 10.482, 10.302], [8.545, 10.426, 7.571], [6.005, 7.922, 8.044], [8.317, 0.872, 4.371], [9.717, 6.698, 10.729], [4.179, 9.809, 1.823], [7.619, 9.034, 5.645], [2.881, 8.677, 6.906], [5.096, 2.878, 2.174], [4.141, 5.51, 3.776], [10.591, 9.372, 4.851], [8.755, 5.187, 6.177]]}}, "run_times": ["r²SCAN response to a field in our DFT code, 4 runs (100 atoms): 27 to 32 s each on one H100."]}